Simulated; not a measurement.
{"formula": "Sr11Mg2Si10", "space_group": "C2/m", "property": "core-level shift in X-ray photoemission", "of": {"line": "Si 2p", "reference": "silicon, in space group 227"}, "method": {"name": "r²SCAN without spin–orbit coupling, with a core electron lifted to the Fermi level on one atom in a supercell of 69 atoms, and the valence electrons relaxed (ΔSCF). Our own script subtracts the reference crystal's result", "program": "VASP 6.6.1, with our DFT code and pydefect 0.10.1 for a charged supercell's images", "known_error": "Our only tests on magnets were ten lines of Fe, Co, Ni, NiO, Co₃Sn₂S₂, CuBi₂O₄ and VN (to which r²SCAN gives moments), of which divalent Cu's lay 1.5 eV below the measured one, and the others from 0.7 below to 0.4 above, while in ionic oxides without moments most lines were about 1 eV too high."}, "notes": ["The reference is counted from its valence band's top, so the shift is higher than it would be from its Fermi level, by up to its gap. The reference's hole is corrected for its periodic images, and that is subtracted with it.", "The sites of Si are numbered as the structure lists them, and a value without a site is the mean over its atoms.", "A positive shift is a higher binding energy than the reference's. The initial-state part is from the level's depth in the ground state, and the screening part is positive where the hole is screened less well than in the reference. Satellites, vibrations and surfaces are left out.", "The level's depth is from the crystal's own cell, and the screening part from two runs of the supercell with the same settings, with the hole and without. There the hole's atom is a species of its own, and the others may have softer PAW files.", "The reference was calculated at its measured structure."], "caution": "The crystal's structure or ground state is in some doubt; see the notes after the results.", "values": {"binding_energy_from_the_fermi_level_eV": 98.33, "binding_energy_shift_eV": -0.46, "initial_state_part_eV": -0.06, "screening_part_eV": -0.4, "binding_energy_from_the_fermi_level_by_site_eV": {"Si1": 98.06, "Si2": 97.98, "Si3": 98.51, "Si4": 98.51, "Si5": 98.6}, "binding_energy_shift_by_site_eV": {"Si1": -0.73, "Si2": -0.81, "Si3": -0.28, "Si4": -0.28, "Si5": -0.19}, "initial_state_part_by_site_eV": {"Si1": -0.28, "Si2": -0.37, "Si3": 0.1, "Si4": 0.1, "Si5": 0.15}, "screening_part_by_site_eV": {"Si1": -0.45, "Si2": -0.44, "Si3": -0.38, "Si4": -0.38, "Si5": -0.34}, "counted_from": "the Fermi level", "reference_counted_from": "the valence band's top"}, "structure": {"cell": {"a": 19.695, "b": 4.759, "c": 14.872, "beta": 112.09}, "sites": [["Sr", "2a", 0, 0, 0], ["Sr", "4i", 0.0717, 0, 0.4424], ["Sr", "4i", 0.1441, 0, 0.7162], ["Sr", "4i", 0.294, 0, 0.6223], ["Sr", "4i", 0.3425, 0, 0.8955], ["Sr", "4i", 0.4828, 0, 0.1971], ["Mg", "4i", 0.2801, 0, 0.0828], ["Si", "4i", 0.1113, 0, 0.2366], ["Si", "4i", 0.1433, 0, 0.9297], ["Si", "4i", 0.2398, 0, 0.2532], ["Si", "4i", 0.3307, 0, 0.4205], ["Si", "4i", 0.4544, 0, 0.4163]], "relaxed_in": "r²SCAN", "starting_structure": "a calculated one from the Materials Project"}, "ground_state": {"method": "r²SCAN", "program": "our DFT code", "energy_above_hull_meV_per_atom": 6, "magnetic_order": "ferromagnetic", "kind_of_order_is_decided_in_this_method": false}, "notes_on_the_results": {"notes": ["The spins were started in the crystal's ferromagnetic order. The reference, silicon, is calculated with no moments allowed, so any shift includes what the moments themselves do.", "The remaining notes are on the crystal's structure and ground state.", "The magnetic order is undecided, since no order with opposed spins was tried. DFT often gives a metal weak moments that the real one lacks, so this one's may not be real."]}, "run_times": {"this_property": ["Our DFT code, r²SCAN DFPT permittivity and Born charges with their ground state (2 atoms, 9×9×9 k-mesh, further k-points of its own for the field's response): 3 s on 4 vCPUs (AMD EPYC).", "pydefect, image-charge correction: 2 s on 4 vCPUs (AMD EPYC).", "Its runs, timed or not, include those on its reference."]}}